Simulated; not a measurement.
{"series": "Core levels after adsorption of Si2Cl6 on the bare nonpolar faces of hexagonal semiconductors", "what_changes": "the compound", "about": "These values are gathered from the members' own records, and the series may have further members that aren't given here. A pair of members is compared in the methods that have both. The methods disagree on it if two put it in opposite orders, each by more than any stated margin, and it's otherwise too close to tell if one is within that margin. Signs are counted likewise. A percentage is null where the mean size is within the margin. Agreement between methods doesn't show that they're right.", "quantities": [{"quantity": "Si 2p3/2 binding energy from the clean face's vacuum level, in eV", "methods_and_checks": ["Plane-wave PAW DFT in VASP 6.6.1, as the difference of total energies with and without a core hole, corrected on a surface for the hole's periodic images. Each functional takes the same structure, which r²SCAN+rVV10 in our DFT code relaxed, mostly from a learned potential's proposal. Each element's binding energies are tied to one measured line, so the functionals' agreement on their size shows little, and it's their changes between members that test them. The runs have a frozen core, and on our test molecules r²SCAN's 2p shifts of Al, Si, P and S were on average 6 to 7% larger than all-electron PySCF's, by up to 0.6 eV, and some metals' were off by as large a share or more. A small shift whose initial- and final-state parts nearly cancel can be off by a larger one. A member with unlike atoms of an element gives the sort that its note names. Unless the quantity names an element, that atom can be of another element from one member to the next, as the one that binds comes first. Outside metals each face has its own zero, its vacuum level, so a change of binding energy between faces includes that of their potentials, and spectra wouldn't show it as it stands. Members can differ in their site and coverage, and their own records have the known errors."], "members": [{"member": "bare AlN(10-10)", "note": "2p3/2 of Si in Si2Cl6, bonded to 3 Cl and Si; its own record has a doubt; its sort is unchecked against measurements. Its energy was slow to settle, probably as electrons drifted into a level that the hole pulls down, so every functional's value may include some or all of that transfer.", "HSE06": 108.96, "PBEsol": 108.51}, {"member": "bare GaN(10-10)", "note": "2p3/2 of Si in Si2Cl6, bonded to 3 Cl and Si, and to N of the surface; its own record has a doubt; its sort is unchecked against measurements", "r²SCAN": 107.76, "HSE06": 107.86, "PBEsol": 107.62}]}, {"quantity": "shift from free Si2Cl6's Si bonded to 3 Cl and Si, in eV", "methods_and_checks": ["Plane-wave PAW DFT in VASP 6.6.1, as the difference of total energies with and without a core hole, corrected on a surface for the hole's periodic images. Each functional takes the same structure, which r²SCAN+rVV10 in our DFT code relaxed, mostly from a learned potential's proposal. Each element's binding energies are tied to one measured line, so the functionals' agreement on their size shows little, and it's their changes between members that test them. The runs have a frozen core, and on our test molecules r²SCAN's 2p shifts of Al, Si, P and S were on average 6 to 7% larger than all-electron PySCF's, by up to 0.6 eV, and some metals' were off by as large a share or more. A small shift whose initial- and final-state parts nearly cancel can be off by a larger one. A member with unlike atoms of an element gives the sort that its note names. Unless the quantity names an element, that atom can be of another element from one member to the next, as the one that binds comes first. Outside metals each face has its own zero, its vacuum level, so a change of binding energy between faces includes that of their potentials, and spectra wouldn't show it as it stands. Members can differ in their site and coverage, and their own records have the known errors."], "members": [{"member": "bare AlN(10-10)", "note": "2p3/2 of Si in Si2Cl6, bonded to 3 Cl and Si; counted from free Si2Cl6's Si bonded to 3 Cl and Si; its own record has a doubt; its sort is unchecked against measurements. Its energy was slow to settle, probably as electrons drifted into a level that the hole pulls down, so every functional's value may include some or all of that transfer.", "HSE06": -0.34, "PBEsol": -0.54}, {"member": "bare GaN(10-10)", "note": "2p3/2 of Si in Si2Cl6, bonded to 3 Cl and Si, and to N of the surface; counted from free Si2Cl6's Si bonded to 3 Cl and Si; its own record has a doubt; its sort is unchecked against measurements", "r²SCAN": -1.42, "HSE06": -1.44, "PBEsol": -1.43}]}, {"quantity": "Cl 2p3/2 binding energy from the clean face's vacuum level, in eV", "methods_and_checks": ["Plane-wave PAW DFT in VASP 6.6.1, as the difference of total energies with and without a core hole, corrected on a surface for the hole's periodic images. Each functional takes the same structure, which r²SCAN+rVV10 in our DFT code relaxed, mostly from a learned potential's proposal. Each element's binding energies are tied to one measured line, so the functionals' agreement on their size shows little, and it's their changes between members that test them. The runs have a frozen core, and on our test molecules r²SCAN's 2p shifts of Al, Si, P and S were on average 6 to 7% larger than all-electron PySCF's, by up to 0.6 eV, and some metals' were off by as large a share or more. A small shift whose initial- and final-state parts nearly cancel can be off by a larger one. A member with unlike atoms of an element gives the sort that its note names. Unless the quantity names an element, that atom can be of another element from one member to the next, as the one that binds comes first. Outside metals each face has its own zero, its vacuum level, so a change of binding energy between faces includes that of their potentials, and spectra wouldn't show it as it stands. Members can differ in their site and coverage, and their own records have the known errors."], "members": [{"member": "bare AlN(10-10)", "note": "2p3/2 of Cl in Si2Cl6, bonded to Si, and to Al of the surface; its sort is unchecked against measurements", "r²SCAN": 206.26, "HSE06": 206.26, "PBEsol": 206.11}, {"member": "bare GaN(10-10)", "note": "2p3/2 of Cl in Si2Cl6, bonded to Si, and to Ga of the surface; the mean of 1 at 204.03 and 2 at 205.39 in r²SCAN; its own record has a doubt; its sort is unchecked against measurements", "r²SCAN": 204.94, "HSE06": 204.88, "PBEsol": 204.89}], "agreement": {"margin": 0.1, "all methods": {"on_each_member's_sign": {"agree": 2, "disagree": 0}, "on_each_pair's_order": {"agree": 1, "disagree": 0}}, "HSE06 against r²SCAN": {"on_each_member's_sign": {"agree": 2, "disagree": 0}, "on_each_pair's_order": {"agree": 1, "disagree": 0}, "mean_difference": -0.03, "mean_absolute_difference_as_percent_of_the_mean_size": 0.0, "mean_absolute_difference_in_changes_between_members_as_percent_of_their_mean_size": 4.5}, "PBEsol against r²SCAN": {"on_each_member's_sign": {"agree": 2, "disagree": 0}, "on_each_pair's_order": {"agree": 1, "disagree": 0}, "mean_difference": -0.1, "mean_absolute_difference_as_percent_of_the_mean_size": 0.0, "mean_absolute_difference_in_changes_between_members_as_percent_of_their_mean_size": 7.6}}}, {"quantity": "shift from free Si2Cl6's Cl bonded to Si, in eV", "methods_and_checks": ["Plane-wave PAW DFT in VASP 6.6.1, as the difference of total energies with and without a core hole, corrected on a surface for the hole's periodic images. Each functional takes the same structure, which r²SCAN+rVV10 in our DFT code relaxed, mostly from a learned potential's proposal. Each element's binding energies are tied to one measured line, so the functionals' agreement on their size shows little, and it's their changes between members that test them. The runs have a frozen core, and on our test molecules r²SCAN's 2p shifts of Al, Si, P and S were on average 6 to 7% larger than all-electron PySCF's, by up to 0.6 eV, and some metals' were off by as large a share or more. A small shift whose initial- and final-state parts nearly cancel can be off by a larger one. A member with unlike atoms of an element gives the sort that its note names. Unless the quantity names an element, that atom can be of another element from one member to the next, as the one that binds comes first. Outside metals each face has its own zero, its vacuum level, so a change of binding energy between faces includes that of their potentials, and spectra wouldn't show it as it stands. Members can differ in their site and coverage, and their own records have the known errors."], "members": [{"member": "bare AlN(10-10)", "note": "2p3/2 of Cl in Si2Cl6, bonded to Si, and to Al of the surface; counted from free Si2Cl6's Cl bonded to Si; its sort is unchecked against measurements", "r²SCAN": -0.19, "HSE06": -0.21, "PBEsol": -0.31}, {"member": "bare GaN(10-10)", "note": "2p3/2 of Cl in Si2Cl6, bonded to Si, and to Ga of the surface; the mean of 1 at -2.43 and 2 at -1.07 in r²SCAN; counted from free Si2Cl6's Cl bonded to Si; its own record has a doubt; its sort is unchecked against measurements", "r²SCAN": -1.52, "HSE06": -1.58, "PBEsol": -1.53}], "agreement": {"margin": 0.1, "all methods": {"on_each_member's_sign": {"agree": 2, "disagree": 0}, "on_each_pair's_order": {"agree": 1, "disagree": 0}}, "HSE06 against r²SCAN": {"on_each_member's_sign": {"agree": 2, "disagree": 0}, "on_each_pair's_order": {"agree": 1, "disagree": 0}, "mean_difference": -0.04, "mean_absolute_difference_as_percent_of_the_mean_size": 4.7, "mean_absolute_difference_in_changes_between_members_as_percent_of_their_mean_size": 3.0}, "PBEsol against r²SCAN": {"on_each_member's_sign": {"agree": 2, "disagree": 0}, "on_each_pair's_order": {"agree": 1, "disagree": 0}, "mean_difference": -0.065, "mean_absolute_difference_as_percent_of_the_mean_size": 7.6, "mean_absolute_difference_in_changes_between_members_as_percent_of_their_mean_size": 8.3}}}, {"quantity": "shift from the substrate's own line, of a surface atom that the species has changed, in eV", "methods_and_checks": ["Plane-wave PAW DFT in VASP 6.6.1, as the difference of total energies with and without a core hole, corrected on a surface for the hole's periodic images. Each functional takes the same structure, which r²SCAN+rVV10 in our DFT code relaxed, mostly from a learned potential's proposal. Each element's binding energies are tied to one measured line, so the functionals' agreement on their size shows little, and it's their changes between members that test them. The runs have a frozen core, and on our test molecules r²SCAN's 2p shifts of Al, Si, P and S were on average 6 to 7% larger than all-electron PySCF's, by up to 0.6 eV, and some metals' were off by as large a share or more. A small shift whose initial- and final-state parts nearly cancel can be off by a larger one. A member with unlike atoms of an element gives the sort that its note names. Unless the quantity names an element, that atom can be of another element from one member to the next, as the one that binds comes first. Outside metals each face has its own zero, its vacuum level, so a change of binding energy between faces includes that of their potentials, and spectra wouldn't show it as it stands. Members can differ in their site and coverage, and their own records have the known errors."], "members": [{"member": "bare AlN(10-10)", "note": "2p3/2 of surface Al bonded to 3 N, and to Cl of the species; its sort is unchecked against measurements", "r²SCAN": 0.71, "HSE06": 0.77, "PBEsol": 0.65}, {"member": "bare GaN(10-10)", "note": "2p3/2 of surface Ga bonded to 3 N, and to Cl of the species; the mean of 2 at 0.26 and 1 at 1.42 in r²SCAN; its own record has a doubt; its sort is unchecked against measurements", "r²SCAN": 0.65, "HSE06": 0.68, "PBEsol": 0.59}], "agreement": {"margin": 0.1, "all methods": {"on_each_member's_sign": {"agree": 2, "disagree": 0}, "on_each_pair's_order": {"agree": 0, "disagree": 0, "too_close_to_tell": 1}}, "HSE06 against r²SCAN": {"on_each_member's_sign": {"agree": 2, "disagree": 0}, "on_each_pair's_order": {"agree": 0, "disagree": 0, "too_close_to_tell": 1}, "mean_difference": 0.045, "mean_absolute_difference_as_percent_of_the_mean_size": 6.6, "mean_absolute_difference_in_changes_between_members_as_percent_of_their_mean_size": null}, "PBEsol against r²SCAN": {"on_each_member's_sign": {"agree": 2, "disagree": 0}, "on_each_pair's_order": {"agree": 0, "disagree": 0, "too_close_to_tell": 1}, "mean_difference": -0.06, "mean_absolute_difference_as_percent_of_the_mean_size": 8.8, "mean_absolute_difference_in_changes_between_members_as_percent_of_their_mean_size": null}}}]}